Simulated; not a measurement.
{"formula": "IrS2", "space_group": "Pnma", "property": "point defect", "of": {"defect": "P on S's site", "site": ["S", "4c", 0.2633, 0.25, 0.6792]}, "method": {"name": "DD-RSH-CAM supercell at one k-point, with the atoms held where r²SCAN left them after a search in PBEsol, and corrected for its size", "program": "VASP 6.6.1, with our DFT code for the band gap and the permittivities, and pydefect 0.10.1 for the correction", "known_error": "Four deep acceptors' levels were 0.4 to 1.2 eV deeper than measured."}, "notes": ["This method can miss carriers that trap themselves on low-spin Co in its oxides, so it may miss one on Ir here, and a shallow level may in truth be deep.", "Only the nearest neighbours are listed, so longer bonds may be left out.", "A shallow level's depth isn't the hybrid's own, since the model takes its mass and permittivity from the study in r²SCAN."], "caution": "Some of these results are doubtful; see the notes after them.", "structure": {"cell": {"a": 19.949, "b": 3.58, "c": 5.655}, "sites": [["Ir", "4c", 0.0773, 0.25, 0.0733], ["Ir", "4c", 0.3038, 0.25, 0.0588], ["S", "4c", 0.1237, 0.25, 0.4531], ["S", "4c", 0.2633, 0.25, 0.6792], ["S", "4c", 0.3591, 0.25, 0.4366], ["S", "4c", 0.4914, 0.25, 0.723]], "relaxed_in": "r²SCAN", "starting_structure": "a measured one from the Crystallography Open Database"}, "values": {"host_band_gap_eV": 0.97, "stable_charges": [0, -1], "transition_levels": [{"charges": "0/-1", "above_valence_band_eV": 0.05, "below_conduction_band_eV": 0.92, "kind": "shallow acceptor"}]}, "ground_state": {"method": "r²SCAN", "program": "our DFT code", "energy_above_hull_meV_per_atom": 0, "magnetic_order": "none"}, "notes_on_the_results": {"notes": ["Charges from +1 to −1 were calculated, in a supercell of 96 atoms whose images lie 9.1 Å apart. There, at one mean-value k-point, away from Γ, VASP relaxed ten defect structures with PBEsol, and then, with r²SCAN, the best at each charge that the defect held. A relaxation stops, often at its first step in the second functional, once it is predicted to gain under 4 meV more in the first or 8 meV in the second, and that gain is counted. One that runs out of steps may have up to 50 meV left. The size correction (after Kumagai and Oba) uses a static permittivity of 14.5 to 18.8 by axis. Of three sites it is on the one that is lowest at a charge of −1, by 0.16 and 1.55 eV in PBEsol. Its other charges were started only there, and on another site its levels may differ. Of the four sites that S has, only three were calculated.", "VASP then ran DD-RSH-CAM on two of the defect's structures and on the perfect cell, with the atoms held. Those are the states that were stable in r²SCAN or might become so, and the hybrid hasn't tested any other charge. The valence-band top is the perfect cell's highest level, moved by r²SCAN's step from its k-point to the true top, and the gap of 1.0 eV is DD-RSH-CAM's by our DFT code. These values leave out spin–orbit coupling, which hardly changes the ground state's gap. DD-RSH-CAM's share of exact exchange falls from 100% at short range to 7% at long range, which is the inverse of the crystal's electronic permittivity, and is half way between at 0.3 Å. Where a band edge is made of d levels whose shell isn't full, DD-RSH-CAM's gap can be far too wide: by 1 to 3 eV in the monoxides from MnO to NiO (Liu et al., 2020, J. Phys.: Condens. Matter 32, 015502). In our tests it is 0.7 eV too wide in TiO₂, whose shell is empty, and in LiCoO₂, whose cobalt has no moment, it is 6.5 eV where HSE06 gives 4.2.", "As the Fermi level rises through the gap, the defect's charge goes from 0 to −1. (0/−1) is shallow: no deeper state of its hole was found, and a hydrogen-like model with a calculated band mass of 1 free-electron masses binds it by roughly 0.053 eV. No positive state was found to be stable in the gap.", "Counting from the valence-band top, the study from r²SCAN's energies, in HSE06's gap of 1.1 eV, has (0/−1) shallow, about 0.053 eV from the valence-band top by a hydrogen-like model.", "At a charge of −1, it has 1 S at 2.22 Å and 3 Ir at 2.30 to 2.34 Å, where S had 3 Ir at 2.29 to 2.34 Å and 1 S at 2.35 Å.", "In DD-RSH-CAM some of the charge is in a band at a charge of 0, so that state is left out.", "These further numbers aren't settled. A state at a charge of 0 isn't counted, since some of the charge is in a band. If it is counted, then by DD-RSH-CAM's own states, at 0 and −1, (0/−1) lies 0.09 eV above the valence-band top. The energy of so spread a hole depends on the cell. At its one k-point, the perfect crystal's highest filled level lies 0.18 eV below the valence-band top, and the hole gains up to 0.11 eV by exchange with itself.", "The remaining notes are on the crystal's structure and ground state.", "Only estimates put some other structures of this formula higher, so one may still be lower. They rest partly on stored DFT results in our DFT code's r²SCAN, and partly on a structure that a learned potential relaxed, and DFT didn't.", "At its size, the gap in r²SCAN is typically 20 to 40% too narrow, by our tests, and can be under half the real one."]}, "run_times": {"this_property": ["Our DFT code, r²SCAN DFPT permittivity and Born charges with their ground state (24 atoms, 96 k-points, further k-points of its own for the field's response): 1.8 min on 16 vCPUs (AMD EPYC).", "Our DFT code, RPA@r²SCAN dielectric matrix at one q-point with its ground state (24 atoms, 4 k-points, 1,685 empty bands, 150 eV screening cutoff): 1.7 min on 16 vCPUs (AMD EPYC).", "Our DFT code, DD-RSH-CAM single point, 2 runs (24 atoms, 42 k-points): 1.8 to 2.6 min each on 32 vCPUs (AMD EPYC).", "Our DFT code, DD-RSH-CAM's screened stand-in single point with band energies (24 atoms, 42 k-points, bands at 4 k-points): 3.9 min on 32 vCPUs (AMD EPYC).", "Our DFT code, r²SCAN single point (24 atoms, 24 k-points): 14 s on 4 vCPUs (AMD EPYC).", "Our DFT code, HSE06 single point with band energies (24 atoms, 42 k-points, bands at 4 k-points): 3.2 min on 32 vCPUs (AMD EPYC).", "Our DFT code, r²SCAN single point with band energies (24 atoms, 80 k-points, bands at 4 k-points): 9 s on 16 vCPUs (AMD EPYC).", "Our DFT code, r²SCAN DFPT Γ-point phonons, permittivity and Born charges with their ground state (24 atoms, 96 k-points, further k-points of its own for the field's response): 4.4 min on 16 vCPUs (AMD EPYC).", "pydefect, finite-size charge corrections, 10 runs: 2 to 3 s each on 4 vCPUs, summing to 21 s.", "Its runs, timed or not, include those on the perfect crystal, and the semilocal search for the defect's structures."]}}